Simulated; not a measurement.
{"material": "amorphous SiO₂/largely crystalline HfO₂ with an oxide layer of 75% Dy and 25% Ti", "family": "dipole layers between amorphous silica and largely crystalline hafnia", "design": {"dopant": "Dy", "codopant": "Ti", "share": 25}, "added_cations_1e14_per_cm2": {"Dy": 5.44, "Ti": 1.81}, "method": "Learned potentials made this structure. NEP89 quenched the two films, and PET-MAD relaxed them, and then, with every mass set to 25 u, melted the middle of the stack at 5000 K, held it at 3200 K for 4.5 ps, cooled it to 1400 K in 9 ps and then to 100 K, and relaxed it. r²SCAN in our DFT code at 500 eV (PAW, Γ point, dipole correction) then relaxed it for up to 12 steps, towards 0.12 eV/Å. Atoms tagged 0 stayed where the potentials put them, and those tagged 2 moved as one body. The undoped stacks' and crystalline oxides' values were calculated beforehand in our DFT code, with the same PAW files. A threshold shift is the vacuum step of a blank, which is the same stack with a layer of HfO₂, less this stack's. The learned potential is poor for open 4f shells, so it melted Y in place of Dy, and only the DFT relaxation tells the two apart. There Dy is trivalent, with its 4f electrons held in the core, so their levels are left out of the gap.", "check_against_measurements": "This method missed its check: for six elements, differences between mean shifts were 0.32 V off, where 0.25 was allowed and predicting no change gives 0.44. That supports a large change's direction, and not its size. The other quantities are unchecked. Measured with Dy alone, in other stacks: about −0.25 V from a 1 nm cap, of which an unknown share reached the interface (Van Elshocht et al., Journal of Vacuum Science and Technology B 27, 209, 2009). Measured with Ti alone, in other stacks: about +0.25 V for 1 nm of its oxide (Maeng et al., Applied Physics Letters 96, 082905, 2010).", "limits": "There is no silicon channel, gate metal or fixed charge, and the layer was put at the interface by hand. The potentials have no explicit long-range electrostatics. PET-MAD's energies favour large dipoles more than r²SCAN's do, so it probably exaggerates differences between layers. The slab's free faces can set its gap. The melt's height is fixed by an assumed volume for each oxide, which the added thickness mostly repeats.", "note": "This is one small glass. Its step scatters from glass to glass by 0.6 to 1.2 V, depending on the layer, so only the mean of many is a prediction. A state's shares are as our DFT code divides it among the atoms, and another division would give other shares.", "caution": "Some of these results are doubtful; see the notes after them.", "zero_of_the_shifts": "The blank only adds HfO₂ to HfO₂, which should shift nothing, yet its vacuum step lies 0.26 ± 0.05 V from that of the stack with no layer, for an unknown cause. So the zero of these shifts is unsure by about that much, and those from the blank were mostly more negative than the measured ones. This layer's mean shift is negative from the blank and positive from the stack with no layer, so the calculation doesn't show which way it moves a threshold.", "threshold_shift_of_all_cells_V": {"mean": -0.188, "standard_error": 0.069, "cells": 127, "mean_from_the_stack_with_no_layer": 0.077}, "r2SCAN": {"vacuum_step_hafnia_less_silica_eV": -1.519, "slab_gap_eV": 3.563, "highest_filled_state_shares": {"O": 0.94, "Si": 0.0, "Hf": 0.02, "Dy": 0.03, "Ti": 0.0}, "lowest_empty_state_shares": {"O": 0.21, "Si": 0.0, "Hf": 0.03, "Dy": 0.02, "Ti": 0.74}, "threshold_shift_V": -0.126, "largest_force_left_eV_per_angstrom": 0.117, "dopants": {"Dy": {"effective_coordination_number": 5.27, "oxygen_bond_angstrom": 2.275, "share_of_its_oxygens_on_Si": 0.25, "share_of_its_oxygens_on_Hf": 0.75}, "Ti": {"effective_coordination_number": 3.94, "oxygen_bond_angstrom": 1.834, "share_of_its_oxygens_on_Si": 0.14, "share_of_its_oxygens_on_Hf": 0.57}}, "Si_O_Si_bridges": 44, "oxygens_on_one_Si": 8, "O_O_bonds": 0}, "structure_from_the_learned_potentials": {"cell_angstrom": [10.5, 10.5, 29.0], "elements": "O O O O O O Si Si Si O O O Si O Si Si Si Si O O O O O Si O O O Si O O Si O O O Si O O O Si O O Si O O O O O Si Si O Si O O O O O Si O O Si O Si O Si Si Si O O Si O O O O Hf Hf O Hf Hf O O Hf O O O Hf O O O O O O O Hf O Hf O O O O O Hf Hf O O O Hf Hf Hf O Hf O Hf O O O Hf O Hf O O O O O Hf O O O O O Hf O O Hf O Hf O O O Hf O O Hf Hf O Dy Dy O Dy Dy O O O Ti O O O Dy O O Ti O O O Dy O", "tags": "110011000000110100011000011101011011011011000001000010111000010101010111122221121222212121222121212221222112111121121212212111122212111111112212111111111111111111111", "positions_angstrom": [[9.773, 6.073, 12.637], [3.36, 5.712, 10.835], [2.245, 6.961, 5.929], [9.739, 0.756, 5.142], [2.019, 0.998, 11.241], [7.208, 9.527, 9.763], [4.377, 3.445, 6.71], [8.325, 4.834, 6.491], [2.793, 5.748, 6.857], [3.972, 4.904, 6.078], [1.731, 2.239, 8.78], [9.006, 8.667, 5.47], [7.431, 8.537, 11.075], [6.094, 8.666, 11.989], [6.05, 4.673, 8.718], [9.47, 0.053, 10.79], [5.438, 9.182, 6.546], [8.047, 7.608, 6.267], [8.058, 1.578, 6.913], [3.814, 2.66, 10.695], [8.754, 9.294, 11.579], [2.16, 9.079, 7.679], [0.265, 2.458, 6.719], [9.608, 6.411, 8.501], [4.755, 3.789, 8.27], [7.03, 3.736, 9.609], [4.046, 8.082, 10.354], [1.179, 0.848, 12.625], [3.973, 8.956, 5.871], [8.534, 4.1, 11.58], [6.451, 1.424, 6.791], [8.484, 1.471, 10.465], [4.47, 4.18, 12.69], [10.213, 9.863, 7.349], [8.82, 5.798, 11.401], [1.277, 3.524, 11.055], [1.187, 9.284, 5.272], [5.561, 6.04, 9.414], [4.716, 2.68, 12.062], [9.506, 5.06, 7.603], [9.631, 5.919, 10.004], [3.557, 5.483, 12.443], [5.422, 9.258, 8.19], [1.712, 4.614, 7.329], [3.032, 2.526, 6.596], [6.487, 8.022, 6.14], [5.645, 2.652, 6.078], [4.039, 6.609, 9.659], [9.346, 2.083, 6.053], [3.34, 6.514, 8.17], [2.411, 8.58, 6.144], [6.914, 4.845, 7.337], [7.649, 6.916, 11.132], [8.411, 7.38, 7.876], [1.619, 10.15, 13.662], [0.048, 9.763, 9.735], [2.202, 2.41, 10.387], [0.404, 7.352, 8.273], [8.251, 6.157, 5.554], [1.647, 2.975, 7.351], [6.047, 0.08, 5.987], [4.621, 9.174, 11.446], [5.942, 1.275, 8.324], [7.634, 2.876, 10.845], [10.173, 9.781, 5.728], [5.9, 10.377, 9.22], [8.738, 3.546, 5.569], [4.92, 10.5, 10.508], [0.667, 8.96, 8.293], [6.329, 2.487, 11.76], [3.766, 9.415, 12.766], [7.18, 5.835, 14.005], [5.617, 4.035, 20.187], [2.064, 4.44, 22.325], [9.062, 4.434, 22.332], [0.313, 0.299, 22.034], [0.318, 7.024, 23.427], [5.18, 8.84, 16.564], [7.423, 6.482, 19.201], [7.316, 5.549, 22.047], [8.92, 0.448, 17.954], [7.316, 0.3, 22.041], [5.567, 5.88, 23.858], [0.297, 3.021, 21.843], [3.814, 1.771, 23.427], [10.173, 7.02, 18.454], [2.063, 0.631, 23.844], [0.378, 9.628, 18.156], [5.561, 3.068, 23.811], [1.947, 4.234, 20.228], [2.073, 8.324, 23.79], [3.832, 8.273, 21.838], [0.309, 1.772, 23.426], [6.968, 1.168, 18.632], [3.823, 7.026, 23.426], [3.631, 5.009, 18.242], [9.068, 8.321, 23.804], [4.805, 2.67, 17.996], [2.069, 5.884, 23.85], [2.056, 3.07, 23.793], [5.568, 9.686, 22.322], [3.747, 3.432, 19.543], [9.064, 0.626, 23.851], [3.817, 0.3, 22.032], [5.573, 8.322, 23.801], [7.222, 8.408, 19.579], [3.56, 0.287, 14.499], [5.567, 4.435, 22.334], [7.466, 3.926, 18.169], [3.799, 8.586, 19.628], [2.284, 1.92, 19.228], [6.234, 1.972, 16.813], [5.559, 0.626, 23.849], [9.219, 1.694, 19.689], [7.799, 9.123, 17.768], [7.312, 1.772, 23.434], [5.594, 9.429, 20.246], [9.064, 9.685, 22.324], [2.076, 9.675, 20.198], [9.071, 5.878, 23.855], [3.822, 3.021, 21.845], [9.731, 10.161, 15.978], [3.82, 5.548, 22.042], [0.469, 8.414, 19.738], [0.237, 1.676, 17.688], [5.221, 0.428, 15.916], [5.146, 6.654, 15.977], [9.055, 3.069, 23.809], [7.31, 3.019, 21.848], [2.066, 9.69, 22.318], [3.662, 9.746, 17.989], [0.314, 5.546, 22.041], [7.438, 2.771, 19.785], [9.044, 9.241, 20.151], [0.416, 2.93, 19.533], [9.096, 4.205, 20.194], [8.243, 1.646, 16.497], [2.218, 7.313, 19.285], [1.974, 0.447, 17.888], [5.254, 7.711, 18.373], [0.312, 8.271, 21.841], [7.32, 7.026, 23.433], [8.939, 5.347, 18.471], [7.322, 8.27, 21.843], [9.644, 8.117, 16.447], [5.706, 5.413, 17.788], [6.465, 3.765, 15.804], [2.247, 7.804, 14.023], [1.728, 5.96, 17.69], [9.389, 3.672, 14.666], [1.093, 2.151, 13.612], [3.604, 8.863, 15.36], [7.949, 4.65, 15.178], [2.121, 5.582, 13.212], [2.297, 0.948, 15.998], [8.485, 5.881, 16.499], [0.381, 4.186, 12.849], [6.464, 8.555, 14.992], [0.232, 4.36, 18.088], [5.85, 7.015, 14.318], [1.108, 7.197, 15.864], [10.172, 0.671, 12.108], [4.262, 1.657, 13.246], [10.356, 1.661, 15.456], [4.294, 6.754, 13.212]]}, "structure_after_r2SCAN": {"cell_angstrom": [10.5, 10.5, 29.0], "elements": "O O O O O O Si Si Si O O O Si O Si Si Si Si O O O O O Si O O O Si O O Si O O O Si O O O Si O O Si O O O O O Si Si O Si O O O O O Si O O Si O Si O Si Si Si O O Si O O O O Hf Hf O Hf Hf O O Hf O O O Hf O O O O O O O Hf O Hf O O O O O Hf Hf O O O Hf Hf Hf O Hf O Hf O O O Hf O Hf O O O O O Hf O O O O O Hf O O Hf O Hf O O O Hf O O Hf Hf O Dy Dy O Dy Dy O O O Ti O O O Dy O O Ti O O O Dy O", "tags": "110011000000110100011000011101011011011011000001000010111000010101010111122221121222212121222121212221222112111121121212212111122212111111112212111111111111111111111", "positions_angstrom": [[9.878, 6.047, 12.626], [3.355, 5.632, 10.721], [2.245, 6.961, 5.929], [9.739, 0.756, 5.142], [2.131, 0.918, 11.099], [7.29, 9.562, 9.696], [4.377, 3.445, 6.71], [8.325, 4.834, 6.491], [2.793, 5.748, 6.857], [3.972, 4.904, 6.078], [1.731, 2.239, 8.78], [9.006, 8.667, 5.47], [7.516, 8.584, 11.015], [6.128, 8.599, 11.863], [6.05, 4.673, 8.718], [9.522, 0.11, 10.756], [5.438, 9.182, 6.546], [8.047, 7.608, 6.267], [8.058, 1.578, 6.913], [3.933, 2.593, 10.597], [8.765, 9.41, 11.599], [2.16, 9.079, 7.679], [0.265, 2.458, 6.719], [9.608, 6.411, 8.501], [4.755, 3.789, 8.27], [7.048, 3.749, 9.593], [4.028, 8.062, 10.278], [1.315, 0.809, 12.491], [3.973, 8.956, 5.871], [8.607, 4.105, 11.521], [6.451, 1.424, 6.791], [8.569, 1.504, 10.374], [4.581, 4.137, 12.561], [10.213, 9.863, 7.349], [8.899, 5.803, 11.399], [1.436, 3.494, 11.006], [1.187, 9.284, 5.272], [5.59, 6.049, 9.411], [4.826, 2.628, 11.967], [9.506, 5.06, 7.603], [9.708, 5.89, 9.994], [3.629, 5.404, 12.31], [5.422, 9.258, 8.19], [1.712, 4.614, 7.329], [3.032, 2.526, 6.596], [6.487, 8.022, 6.14], [5.645, 2.652, 6.078], [4.054, 6.585, 9.62], [9.346, 2.083, 6.053], [3.34, 6.514, 8.17], [2.411, 8.58, 6.144], [6.914, 4.845, 7.337], [7.804, 6.985, 11.063], [8.411, 7.38, 7.876], [1.644, 10.056, 13.488], [0.072, 9.759, 9.729], [2.32, 2.365, 10.323], [0.404, 7.352, 8.273], [8.251, 6.157, 5.554], [1.647, 2.975, 7.351], [6.047, 0.08, 5.987], [4.66, 9.133, 11.331], [5.942, 1.275, 8.324], [7.714, 2.887, 10.79], [10.173, 9.781, 5.728], [5.948, 10.378, 9.187], [8.738, 3.546, 5.569], [4.982, 10.486, 10.472], [0.667, 8.96, 8.293], [6.442, 2.435, 11.708], [3.795, 9.386, 12.623], [7.255, 5.711, 13.477], [5.689, 3.907, 19.694], [2.133, 4.294, 21.82], [9.13, 4.288, 21.826], [0.381, 0.153, 21.528], [0.386, 6.878, 22.921], [5.455, 8.689, 16.218], [7.502, 6.266, 18.692], [7.384, 5.403, 21.541], [8.958, 0.23, 17.563], [7.384, 0.154, 21.535], [5.635, 5.734, 23.352], [0.365, 2.874, 21.337], [3.882, 1.625, 22.921], [10.226, 6.796, 17.999], [2.131, 0.485, 23.338], [0.428, 9.38, 17.67], [5.63, 2.922, 23.305], [1.997, 4.124, 19.707], [2.141, 8.178, 23.284], [3.9, 8.127, 21.332], [0.377, 1.626, 22.92], [7.002, 1.012, 18.197], [3.891, 6.88, 22.92], [3.695, 4.892, 17.766], [9.137, 8.175, 23.298], [4.914, 2.639, 17.483], [2.137, 5.738, 23.344], [2.124, 2.924, 23.287], [5.636, 9.539, 21.816], [3.815, 3.311, 19.045], [9.133, 0.48, 23.346], [3.885, 0.154, 21.526], [5.641, 8.176, 23.296], [7.258, 8.175, 19.129], [3.694, 0.186, 14.333], [5.636, 4.289, 21.828], [7.534, 3.709, 17.654], [3.882, 8.373, 19.152], [2.383, 1.778, 18.83], [6.381, 1.884, 16.373], [5.627, 0.479, 23.344], [9.259, 1.535, 19.262], [7.714, 8.952, 17.306], [7.38, 1.626, 22.928], [5.664, 9.259, 19.765], [9.132, 9.539, 21.819], [2.125, 9.523, 19.676], [9.139, 5.732, 23.35], [3.89, 2.875, 21.339], [9.715, 9.991, 15.602], [3.888, 5.402, 21.536], [0.523, 8.202, 19.246], [0.317, 1.422, 17.361], [5.4, 0.275, 15.577], [5.4, 6.546, 15.557], [9.123, 2.923, 23.304], [7.378, 2.872, 21.343], [2.134, 9.543, 21.812], [3.812, 9.595, 17.6], [0.382, 5.4, 21.535], [7.501, 2.61, 19.309], [9.088, 9.086, 19.624], [0.476, 2.759, 19.064], [9.168, 4.052, 19.692], [8.362, 1.505, 16.133], [2.264, 7.133, 18.845], [2.062, 0.208, 17.619], [5.334, 7.472, 17.983], [0.38, 8.125, 21.335], [7.388, 6.879, 22.927], [9.0, 5.136, 17.938], [7.39, 8.124, 21.338], [9.711, 7.933, 15.985], [5.781, 5.197, 17.296], [6.571, 3.658, 15.306], [2.355, 7.766, 13.777], [1.77, 5.756, 17.266], [9.483, 3.476, 14.352], [1.352, 2.111, 13.474], [3.811, 8.713, 15.086], [8.036, 4.528, 14.671], [2.239, 5.489, 13.144], [2.394, 0.775, 15.768], [8.549, 5.734, 16.001], [0.518, 4.133, 12.764], [6.716, 8.447, 14.622], [0.279, 4.133, 17.56], [6.022, 6.965, 13.889], [1.199, 7.102, 15.531], [10.27, 0.773, 12.029], [4.378, 1.607, 13.133], [10.452, 1.456, 15.146], [4.361, 6.736, 12.933]]}, "notes_on_the_results": {"known_limit": "Where our DFT code holds a lanthanide's 4f shell in the core, it uses pslibrary's PAW files with an added f projector. That projector was set by agreement with VASP, so a repeat in VASP isn't wholly independent. "}, "run_times": ["melt and quench of 2 cells with the learned potential PET-MAD, 64 runs (165 atoms): 1,990 to 5,839 s each on 4 vCPUs (AMD EPYC, Intel Xeon).", "r²SCAN relaxation in our DFT code, 128 runs (165 atoms): 114 to 1,464 s each on 16 vCPUs (AMD EPYC, Intel Xeon).", "HSE06 single point in our DFT code, 4 runs (165 atoms): 517 to 882 s each on 16 vCPUs (AMD EPYC)."]}